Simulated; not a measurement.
{"formula": "TiTa2Ru", "space_group": "I4/mmm", "property": "optical response and colour of a metal", "method": {"name": "r²SCAN", "program": "dft", "known_error": "In our tests on 21 metals, its reflectance near 633 nm missed the measured one by 4 percentage points in the median, but by 19 to 28 in copper, TiN and AuAl₂, and in an earlier test by 38 in VN."}, "notes": ["The spectrum is that of independent particles, without local fields or spin–orbit coupling. The free electrons' damping isn't calculated, but taken as 0.1 eV. The transitions between bands are smeared by 0.1 eV, and their lifetimes, which would smooth peaks and dips, are left out.", "A reflectance is a flat surface's at normal incidence, and the colour is that of its mirror reflection in daylight. They and ε are means over polarisations. The film is free-standing and has that mean ε, and the sunlight is AM1.5G. The sphere is far smaller than the wavelength, and a value for a range is a mean over photon energy.", "The lowest plasmon is taken as the first energy at which ε₁ rises through zero with an ε₂ under 2, or under 5 if that zero is sharp. The strongest peak of energy loss can lie far higher. Over 8 eV ε₁ often grazes zero, so the plasmon can be many eV wide, and another zero could have counted. Its energy hasn't been tested against measurement."], "structure": {"cell": {"a": 4.438, "c": 13.303}, "sites": [["Ti", "4e", 0, 0, 0.1341], ["Ta", "4c", 0, 0.5, 0], ["Ta", "4e", 0, 0, 0.3684], ["Ru", "4d", 0, 0.5, 0.25]], "relaxed_in": "r²SCAN", "starting_structure": "a calculated one from the Alexandria database"}, "values": {"unscreened_plasma_energy_of_free_electrons_eV": 5.12, "least_unscreened_plasma_energy_over_polarisations_eV": 3.31, "polarisation_of_plasmon_and_onset": "across c", "lowest_plasmon_eV": 10.16, "interband_onset_eV": null, "reflectance_percent": {"450 nm": 56, "550 nm": 54, "633 nm": 55, "650 nm": 56}, "permittivity_at_633_nm": {"ε1": 3.0, "ε2": 24}, "interband_ε2": {"0.5 eV": 64, "0.75 eV": 39, "1 eV": 30, "1.25 eV": 30, "1.5 eV": 27, "2 eV": 23, "3 eV": 19, "5 eV": 16}, "colour_CIELAB": {"L*": 79, "a*": 1, "b*": -1, "C*": 2}, "sunlight_absorbed_by_an_opaque_piece_percent": 39, "daylight_through_a_10_nm_film_percent": 19, "width_of_hyperbolic_range_eV": 0.0, "absorption_of_a_small_sphere_in_water_um2_per_um3": {"400 to 700 nm": 11, "700 to 1350 nm": 4.7}, "mean_interband_ε2_from_800_to_2500_nm": 35}, "ground_state": {"method": "r²SCAN", "program": "dft", "energy_above_hull_meV_per_atom": 58, "magnetic_order": "none"}, "notes_on_the_results": {"notes": ["The free electrons' plasma energy is 5.12 eV (5.8 across c and 3.3 along c). The plasmon is given for light polarised across c, where the crystal conducts best. That polarisation's ε₁ first rises through zero at 1.99 eV, but with an ε₂ of 23 that is too damped to count as a plasmon. The lowest zero that is sharp, or has little loss, is the plasmon at 10.16 eV.", "For light polarised across c, the ε₂ of the transitions between bands is already over 1 at 0.3 eV, the lowest energy that is looked at, so no onset is given. A clear window, in which it stays under 1 just above the plasmon, is looked for only where the plasmon lies under 5 eV.", "At 633 nm, by axis, ε is −0.11 + 23i across c and 9.1 + 25i along c. Depending on the polarisation, it reflects 56% across c and 53% along c, a contrast of 3 points.", "The absorption of a small sphere of it in water has no strong, clear peak between 0.5 and 5 eV, but rises to 32 μm² per μm³ by 5 eV. The sphere's plasmon needs ε₁ near −3.5 and a small ε₂.", "From 3.63 eV to 4.66 eV, ε₁ is negative for one polarisation and positive for another, and that is the widest of several such stretches. But to count as hyperbolic it has to be larger in size than ε₂ in both, and no such range is 0.05 eV wide. Within that stretch it comes nearest at 4.32 eV, where ε is −3.4 + 18i across c and 2.3 + 17i along c."]}, "run_times": {"this_property": ["r²SCAN single point with independent-particle optics (8 atoms, 512 k-points, 136 bands, k·p interpolation between the k-points): 83 s on 4 vCPUs (AMD EPYC)."]}}